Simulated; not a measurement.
{"formula": "CuSCN", "space_group": "P6_3mc", "property": "Bader charges", "method": {"name": "r²SCAN, with Bader's analysis of the density", "program": "our DFT code", "known_error": "In our tests on over 100 crystals, our DFT code's and VASP's mean charges of an element differed by 0.01 e in the median, and by about 0.3 e at most, in perchlorates, where our DFT code's match a calculation with all the electrons."}, "notes": ["A Bader charge is not an oxidation state: in a salt it's usually smaller, and in an alloy it also counts how the atoms share the space.", "Our own script averages the atoms' charges, and gives any maximum of the density on a bond between two like atoms of a non-metal or metalloid to those atoms.", "The remaining notes are on the crystal's structure and ground state.", "r²SCAN puts Cu's and Ag's filled d levels too high, so such a compound's gap is typically 0.6 to 1.1 eV too narrow, and can close."], "structure": {"cell": {"a": 3.789, "c": 10.915}, "sites": [["Cu", "2b", "1/3", "2/3", 0], ["C", "2b", "1/3", "2/3", 0.2793], ["N", "2b", "1/3", "2/3", 0.1726], ["S", "2b", "1/3", "2/3", 0.4315]], "relaxed_in": "r²SCAN", "starting_structure": "a calculated one from the Materials Project"}, "values": {"mean_charges_e": {"Cu": 0.66, "C": 0.61, "N": -1.36, "S": 0.08}, "mean_basin_volumes_Å3": {"Cu": 14.0, "C": 11.7, "N": 21.3, "S": 20.9}}, "ground_state": {"method": "r²SCAN", "program": "our DFT code", "energy_above_hull_meV_per_atom": 286, "magnetic_order": "none"}, "run_times": {"this_property": ["Our DFT code, r²SCAN single point with Bader charges (8 atoms, 400 k-points): 14 s on 4 vCPUs (AMD EPYC)."]}}